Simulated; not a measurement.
{"formula": "C6H4HgN4S2", "space_group": "C2/c", "property": "phonon spectrum", "method": {"name": "harmonic phonons by finite displacements in r²SCAN+rVV10", "program": "The DFT code for the forces and phonopy 4.13 for the interpolation, with our own scripts for the force constants and sums", "known_error": "In our tests of r²SCAN on insulators without moments, the highest optical frequency at Γ, without any longitudinal shift, was typically 1.3% from the measured one (91 crystals) and the entropy at 298 K 1.2% (62), with nine in ten within about 6 and 4%, but one soft polar mode was 30% too low."}, "notes": ["The force constants are from frozen waves at 6 distinct wavevectors, on a superlattice that is at least 14 Å across.", "The LO–TO splitting is from Born charges and ε∞ found by perturbation theory with r²SCAN.", "The sums over the modes are given whether or not the crystal survives to each temperature, and leave out anharmonicity and thermal expansion.", "An instability between the calculated wavevectors could be missed, as could a weak one to a uniform strain.", "The Debye temperature is that of a Debye spectrum with the same mean frequency, and can lie far from the usual one, which rests on the sound waves.", "The dispersion's lines are in the reciprocal axes of the conventional cell, and run from Γ up to the wave that doubles the primitive cell. A point with * is interpolated, which is least sure for the lowest branches, and can make a real mode imaginary. At ζ = 0 the longitudinal modes have their shift for that direction. Only the lowest and the highest modes are listed, and … stands for the rest.", "Wavevectors q are in the reciprocal axes of the conventional cell.", "The values leave out spin–orbit coupling.", "The remaining notes are on the crystal's structure and ground state.", "The gap in r²SCAN+rVV10 is typically 20 to 30% too narrow, by our tests."], "structure": {"cell": {"a": 11.881, "b": 7.935, "c": 10.91, "beta": 118.9}, "sites": [["Hg", "4e", 0, 0.1043, 0.25], ["C", "8f", 0.0575, 0.4922, 0.8694], ["C", "8f", 0.0588, 0.317, 0.8691], ["C", "8f", 0.1588, 0.0435, 0.6078], ["N", "4e", 0, 0.4215, 0.25], ["N", "4e", 0, 0.7701, 0.25], ["N", "8f", 0.1266, 0.1354, 0.5125], ["H", "8f", 0.1039, 0.4358, 0.4658], ["H", "8f", 0.1073, 0.2469, 0.9663], ["S", "8f", 0.2101, 0.0844, 0.2429]], "relaxed_in": "r²SCAN+rVV10", "starting_structure": "a measured one from the Crystallography Open Database"}, "values": {"has_imaginary_modes": false, "highest_frequency_cm-1": 3181, "optical_frequencies_at_gamma_cm-1": [25, 39, 50, 59, 61, 63, 67, 82, 82, 84, 86, 86, 102, 103, 107, 107, 117, 119, 129, 130, 134, 135, 136, 147, 147, 148, 154, 158, 159, 164, 176, 215, 226, 239, 244, 343, 347, 432, 435, 466, 466, 466, 471, 471, 471, 477, 478, 638, 638, 709, 710, 765, 766, 766, 769, 769, 772, 813, 822, 937, 945, 1000, 1001, 1009, 1009, 1040, 1042, 1050, 1051, 1097, 1097, 1151, 1151, 1240, 1242, 1258, 1260, 1363, 1364, 1435, 1436, 1506, 1506, 1567, 1567, 1614, 1614, 2118, 2122, 2129, 2138, 3162, 3162, 3162, 3163, 3176, 3177, 3179, 3181], "frequencies_at_zone_boundary_cm-1": {"q = (0, 0, 1/2)": [22, 22, 30, 30, 48, 48, 62, 62, 70, 70, 80, 80, 84, 84, 96, 96, 103, 103, 109, 109, 125, 125, 133, 133, 139, 139, 143, 143, 148, 148, 159, 159, 182, 182, 218, 218, 244, 244, 345, 345, 433, 433, 467, 467, 469, 469, 471, 471, 477, 477, 638, 638, 709, 709, 765, 765, 769, 769, 770, 770, 818, 818, 941, 941, 1001, 1001, 1009, 1009, 1041, 1041, 1050, 1050, 1097, 1097, 1151, 1151, 1242, 1242, 1259, 1259, 1363, 1363, 1436, 1436, 1506, 1506, 1567, 1567, 1614, 1614, 2124, 2124, 2137, 2137, 3162, 3162, 3163, 3163, 3176, 3176, 3180, 3180], "q = (1, 0, 1/2)": [28, 28, 30, 30, 49, 49, 59, 59, 64, 64, 85, 85, 92, 92, 98, 98, 105, 105, 120, 120, 130, 130, 136, 136, 139, 139, 143, 143, 150, 150, 154, 154, 166, 166, 221, 221, 242, 242, 344, 344, 438, 438, 467, 467, 469, 469, 471, 471, 476, 476, 639, 639, 710, 710, 766, 766, 768, 768, 770, 770, 819, 819, 941, 941, 1000, 1000, 1009, 1009, 1040, 1040, 1050, 1050, 1097, 1097, 1151, 1151, 1241, 1241, 1259, 1259, 1364, 1364, 1436, 1436, 1506, 1506, 1567, 1567, 1614, 1614, 2122, 2122, 2132, 2132, 3162, 3162, 3163, 3163, 3176, 3176, 3180, 3180], "q = (1/2, 1/2, 1/2)": [30, 33, 40, 44, 49, 55, 58, 63, 71, 73, 78, 79, 86, 88, 93, 98, 99, 104, 109, 113, 115, 120, 127, 131, 134, 137, 138, 143, 144, 151, 153, 159, 171, 176, 227, 228, 245, 245, 343, 346, 435, 436, 466, 467, 469, 469, 470, 470, 477, 477, 637, 637, 710, 710, 766, 767, 768, 769, 769, 769, 816, 821, 939, 944, 1000, 1002, 1009, 1010, 1041, 1041, 1051, 1051, 1096, 1096, 1151, 1152, 1240, 1240, 1259, 1259, 1364, 1364, 1436, 1436, 1507, 1507, 1567, 1567, 1614, 1614, 2121, 2125, 2129, 2136, 3161, 3162, 3163, 3163, 3176, 3176, 3180, 3181], "q = (1/2, 1/2, 0)": [31, 32, 34, 48, 52, 52, 61, 61, 73, 74, 76, 77, 87, 90, 94, 96, 100, 104, 106, 111, 114, 119, 121, 133, 134, 136, 140, 141, 146, 149, 154, 160, 166, 183, 223, 234, 241, 246, 345, 345, 434, 436, 465, 467, 468, 470, 471, 472, 477, 478, 637, 637, 710, 710, 764, 768, 768, 768, 769, 770, 816, 820, 940, 943, 1000, 1001, 1009, 1010, 1041, 1042, 1051, 1052, 1096, 1096, 1152, 1152, 1240, 1241, 1258, 1260, 1364, 1364, 1436, 1436, 1506, 1507, 1567, 1567, 1613, 1614, 2117, 2124, 2129, 2139, 3162, 3162, 3163, 3163, 3176, 3177, 3179, 3181], "q = (1, 0, 0)": [33, 35, 38, 40, 43, 57, 60, 63, 67, 73, 76, 85, 93, 95, 99, 99, 100, 104, 106, 113, 122, 127, 132, 133, 136, 139, 141, 144, 148, 150, 152, 157, 170, 188, 213, 226, 238, 244, 343, 346, 437, 437, 467, 467, 468, 469, 471, 472, 476, 477, 638, 639, 709, 710, 762, 768, 768, 769, 770, 771, 817, 818, 942, 943, 999, 1002, 1008, 1010, 1040, 1041, 1050, 1050, 1097, 1097, 1151, 1151, 1240, 1243, 1258, 1260, 1363, 1364, 1436, 1436, 1506, 1506, 1567, 1567, 1614, 1614, 2116, 2124, 2127, 2139, 3162, 3162, 3163, 3163, 3176, 3177, 3179, 3181]}, "dispersion_cm-1": {"(ζ, 0, 0)": {"ζ = 0": [0, 0, 0, 25, 39, 51, 59, 61, 63, 68, 82, 82, 84, 86, 91, 102, 103, 107, "…", 3163, 3176, 3177, 3179, 3181], "ζ = 1/2*": [20, 27, 34, 37, 40, 58, 59, 60, 65, 70, 80, 83, 85, 89, 94, "…", 3163, 3176, 3177, 3179, 3181], "ζ = 1": [33, 35, 38, 40, 43, 57, 60, 63, 67, 73, 77, 85, 93, 95, 99, "…", 3163, 3176, 3177, 3179, 3181]}, "(0, ζ, 0)": {"ζ = 0": [0, 0, 0, 25, 39, 51, 59, 63, 67, 67, 81, 82, 84, 86, 101, 102, 103, "…", 3163, 3176, 3177, 3180, 3181], "ζ = 1/2*": [25, 29, 31, 50, 52, 55, 56, 61, 74, 75, 79, 82, 84, 93, 94, "…", 3163, 3176, 3177, 3179, 3181], "ζ = 1": [33, 35, 38, 40, 43, 57, 60, 63, 67, 73, 77, 85, 93, 95, 99, "…", 3163, 3176, 3177, 3179, 3181]}, "(0, 0, ζ)": {"ζ = 0": [0, 0, 0, 25, 39, 51, 59, 61, 63, 69, 82, 83, 84, 86, 86, 102, 103, 107, "…", 3163, 3176, 3177, 3179, 3181], "ζ = 1/4*": [12, 17, 26, 27, 39, 52, 61, 61, 63, 71, 81, 81, 83, 86, 90, "…", 3163, 3176, 3177, 3180, 3181], "ζ = 1/2": [22, 22, 30, 30, 48, 48, 62, 62, 70, 70, 80, 80, 84, 84, 96, 96, 103, 103, 109, 109, 125, 125, 133, 133, 139, 139, 143, 143, 148, 148, "…", 2137, 2137, 3162, 3162, 3163, 3163, 3176, 3176, 3180, 3180]}}, "density_of_states": {"bin_width_cm-1": 200, "percent_of_modes": [33, 6, 10, 10, 5, 11, 6, 6, 2, 0, 4, 0, 0, 0, 0, 8]}, "mean_frequency_cm-1": 854, "mean_frequency_by_element_cm-1": {"Hg": 64, "C": 809, "N": 608, "H": 1671, "S": 242}, "debye_temperature_of_the_mean_frequency_K": 1638, "widest_gap_cm-1": 1017, "branch_groups": [{"branches": 34, "range_cm-1": [0, 188], "kinetic_energy_percent": {"N": 32, "C": 28, "S": 20, "Hg": 17}}, {"branches": 4, "range_cm-1": [213, 250], "kinetic_energy_percent": {"S": 69, "N": 12, "C": 11}}, {"branches": 2, "range_cm-1": [343, 347], "kinetic_energy_percent": {"C": 63, "H": 37}}, {"branches": 2, "range_cm-1": [432, 439], "kinetic_energy_percent": {"N": 67, "C": 26}}, {"branches": 8, "range_cm-1": [465, 478], "kinetic_energy_percent": {"C": 73, "N": 20}}, {"branches": 2, "range_cm-1": [637, 639], "kinetic_energy_percent": {"N": 63, "C": 32}}, {"branches": 2, "range_cm-1": [709, 710], "kinetic_energy_percent": {"C": 85}}, {"branches": 6, "range_cm-1": [762, 772], "kinetic_energy_percent": {"N": 37, "C": 29, "S": 28}}, {"branches": 2, "range_cm-1": [813, 822], "kinetic_energy_percent": {"H": 88, "C": 11}}, {"branches": 2, "range_cm-1": [937, 945], "kinetic_energy_percent": {"H": 78, "C": 22}}, {"branches": 4, "range_cm-1": [999, 1010], "kinetic_energy_percent": {"H": 70, "C": 30}}, {"branches": 2, "range_cm-1": [1040, 1043], "kinetic_energy_percent": {"C": 50, "N": 38, "H": 12}}, {"branches": 2, "range_cm-1": [1050, 1053], "kinetic_energy_percent": {"C": 47, "N": 43, "H": 11}}, {"branches": 2, "range_cm-1": [1095, 1098], "kinetic_energy_percent": {"H": 55, "C": 37}}, {"branches": 2, "range_cm-1": [1151, 1152], "kinetic_energy_percent": {"C": 53, "H": 45}}, {"branches": 2, "range_cm-1": [1240, 1243], "kinetic_energy_percent": {"H": 79, "C": 20}}, {"branches": 2, "range_cm-1": [1258, 1260], "kinetic_energy_percent": {"C": 58, "N": 42}}, {"branches": 2, "range_cm-1": [1363, 1364], "kinetic_energy_percent": {"H": 82, "N": 14}}, {"branches": 2, "range_cm-1": [1435, 1439], "kinetic_energy_percent": {"H": 49, "C": 36, "N": 15}}, {"branches": 2, "range_cm-1": [1506, 1507], "kinetic_energy_percent": {"H": 47, "C": 44}}, {"branches": 2, "range_cm-1": [1567, 1567], "kinetic_energy_percent": {"C": 52, "N": 44}}, {"branches": 2, "range_cm-1": [1613, 1614], "kinetic_energy_percent": {"C": 76, "H": 14}}, {"branches": 4, "range_cm-1": [2116, 2144], "kinetic_energy_percent": {"C": 60, "N": 39}}, {"branches": 4, "range_cm-1": [3161, 3163], "kinetic_energy_percent": {"H": 92}}, {"branches": 4, "range_cm-1": [3176, 3181], "kinetic_energy_percent": {"H": 91}}], "zero_point_energy_meV_per_atom": 158.8, "vibrational_free_energy_meV_per_atom": {"50 K": 158, "100 K": 156, "200 K": 145, "298 K": 129, "600 K": 55, "1000 K": -86}, "vibrational_entropy_J_per_K_mol_atoms": {"50 K": 2.9, "100 K": 7.1, "200 K": 13.3, "298 K": 18.0, "600 K": 28.7, "1000 K": 38.7}, "isochoric_heat_capacity_J_per_K_mol_atoms": {"50 K": 4.4, "100 K": 7.5, "200 K": 10.6, "298 K": 12.9, "600 K": 17.9, "1000 K": 21.0}, "isochoric_specific_heat_at_298_K_J_per_g_K": 0.553, "mean_on_site_force_constant_N_per_m": {"Hg": 82, "C": 792, "N": 602, "H": 230, "S": 222}, "rms_displacement_along_one_axis_at_298_K_Å": {"Hg": 0.156, "C": 0.166, "N": 0.173, "H": 0.242, "S": 0.175}, "rms_displacement_along_one_axis_at_0_K_Å": {"Hg": 0.044, "C": 0.073, "N": 0.077, "H": 0.145, "S": 0.068}, "rms_displacement_by_axis_at_298_K_Å": {"Hg": {"a": 0.166, "b": 0.146, "c": 0.141}, "C": {"a": 0.18, "b": 0.158, "c": 0.163}, "N": {"a": 0.189, "b": 0.163, "c": 0.169}, "H": {"a": 0.297, "b": 0.219, "c": 0.231}, "S": {"a": 0.166, "b": 0.192, "c": 0.173}}}, "ground_state": {"method": "r²SCAN+rVV10", "program": "dft", "energy_above_hull_meV_per_atom": 305, "magnetic_order": "none"}, "notes_on_the_results": {"notes": ["The optical frequencies at Γ are without the shift of the longitudinal modes, which takes none above the highest.", "The zone's boundary is listed only where a wave doubles the cell. The softest mode there has 59% of its kinetic energy on Hg, 16% on S and 14% on C, and moves the atoms mostly along a."]}, "run_times": {"this_property": ["r²SCAN+rVV10 single point, 239 runs: from 11 s (34 atoms, 4×4×4 k-mesh) to 63 s (68 atoms, 32 k-points) on 16 vCPUs, summing to 1.8 h.", "r²SCAN DFPT permittivity and Born charges with their ground state (34 atoms, 45 k-points, further k-points of its own for the field's response): 36 s on 16 vCPUs (AMD EPYC).", "phonopy, phonon spectrum and thermal properties from given force constants (34 atoms): 14 s on 4 vCPUs (AMD EPYC).", "phonopy, phonon density of states from given force constants (34 atoms): 6 s on 4 vCPUs (AMD EPYC).", "phonopy, phonon dispersion from given force constants (34 atoms): 2 s on 4 vCPUs (AMD EPYC).", "Together these used 29 vCPU-hours."]}}